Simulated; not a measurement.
{"formula": "Sr2MgBiSb", "space_group": "Cmc2_1", "property": "doping limits", "method": {"name": "r²SCAN+rVV10 supercells of the charged native defects, at one k-point, corrected for their size, and set against HSE06's band edges", "program": "VASP 6.6.1, with our DFT code for the band edges and the permittivity, and pydefect 0.10.1 for the correction", "known_error": "Where two crystals' limits differed by 0.75 eV or more, the one with the lower value had reached the higher measured carrier density in 26 of 26 p-type pairs, mostly against three oxides, and 36 of 47 n-type ones, and in wide gaps the limits can be too hopeful by 0.7 eV or more."}, "notes": ["The limits are from vacancies of Sr, Mg, Bi and Sb; interstitial Sr, Mg, Bi and Sb; the antisites Sb on Sr, Sb on Mg, Bi on Sr, Bi on Mg, Sr on Sb, Sr on Bi, Mg on Sb and Mg on Bi. Net charges are in brackets, with any spin. With its electrons paired, each is taken at its usual charges, or, if it has none, at growing charges of both signs, up to one that is too great for it, and beyond 4 only as far as its ions' full charges lead. Unpaired electrons are tried where one of those states has a level for them. A listed state needn't be the defect's stable one anywhere in the gap, and at a high charge may include carriers that the host traps beside it. The supercell has 50 atoms, and its images lie 12.2 Å apart. There, at one mean-value k-point, away from Γ, VASP relaxed 197 defect structures with PBEsol, and then, with r²SCAN+rVV10, each defect's best at each charge that it held. A relaxation stops, often at its first step in the second functional, once it is predicted to gain under 4 meV more in the first or 8 meV in the second, and that gain is counted. One that runs out of steps may have up to 50 meV left. The size correction (after Kumagai and Oba) uses a static permittivity of 14.9 to 15.8 by axis.", "A limit is the Fermi level at which the first of these native defects costs nothing, and says nothing of whether a dopant dissolves or is shallow.", "The remaining notes are on the crystal's structure and ground state.", "Without spin–orbit coupling, the gap in r²SCAN+rVV10 of a compound of Pb, Bi or Po can be far wider than the real one, as it is in PbTe and Bi₂Te₃.", "With spin–orbit coupling a gap in r²SCAN+rVV10 is usually too narrow, so it needn't be nearer the real one than the gap without."], "values": {"host_band_gap_eV": 1.18, "p_type_limit_above_valence_band_eV": 0.07, "n_type_limit_below_conduction_band_eV": -0.28, "growth_for_these_limits": "the best for each doping"}, "structure": {"cell": {"a": 4.822, "b": 18.128, "c": 7.845}, "sites": [["Sr", "4a", 0, 0.0262, 0], ["Sr", "4a", 0, 0.1993, 0.3149], ["Mg", "4a", 0, 0.4051, 0.1557], ["Bi", "4a", 0, 0.173, 0.7501], ["Sb", "4a", 0, 0.4371, 0.7875]], "relaxed_in": "r²SCAN+rVV10", "starting_structure": "a calculated one from the Open Quantum Materials Database"}, "ground_state": {"method": "r²SCAN+rVV10", "program": "our DFT code", "energy_above_hull_meV_per_atom": 0, "magnetic_order": "none"}, "notes_on_the_results": {"notes": ["Aligned by the mean electrostatic potential, HSE06's valence-band top lies 0.15 eV below r²SCAN+rVV10's, and its conduction-band bottom 0.04 eV above r²SCAN+rVV10's, whose gap is 0.98 eV with the supercell's settings. These values leave out spin–orbit coupling, which narrows the ground state's gap by 0.34 eV. The chemical potentials are bounded by the crystal's competing phases, calculated in our DFT code with r²SCAN+rVV10 at 0 K. Any lower form of its own formula is ignored.", "p-type limit: 0.07 eV, counted from the valence-band top into the gap. With the Fermi level there, interstitial Mg (2+) costs nothing. By HSE06's edges that is too near the edge to tell whether p-type doping is hindered. This is in the growth that favours p-type doping most, with chemical potentials, counted from the elements at 0 K, of −1.69 eV for Sr, −0.73 eV for Mg, −0.37 eV for Bi and −0.75 eV for Sb, in equilibrium with solid Sr₂MgSb₂ from OQMD, solid Sr₁₁Bi₁₀ from the Materials Project and solid SrMg₂Sb₂ from the Materials Project. The limit depends on how stable solid Sr₂MgSb₂ really is, for which only a predicted structure was used.", "In that growth, with the Fermi level at the valence-band top, the formation energies, in the order in which the donors would pin it, are −0.14 eV for interstitial Mg (2+), 0.72 eV for interstitial Sr (2+), 1.20 eV for interstitial Bi (3+), 1.08 eV for interstitial Bi (2+, spin 1/2), 1.75 eV for interstitial Sb (3+), 1.87 eV for Sb on Mg (3+), 2.10 eV for the Sb vacancy (3+), 1.47 eV for interstitial Sb (2+, spin 1/2), 3.76 eV for Mg on Sb (5+), 3.01 eV for Mg on Sb (4+, spin 1/2), 1.53 eV for Sb on Mg (2+, spin 1/2), 2.30 eV for Mg on Bi (3+), 2.58 eV for the Bi vacancy (3+), 2.63 eV for Mg on Sb (3+), 3.61 eV for Sr on Sb (4+, spin 1/2), 4.56 eV for Sr on Sb (5+), 1.84 eV for the Sb vacancy (2+, spin 1/2), 0.92 eV for Bi on Mg (+), 1.85 eV for the Bi vacancy (2+, spin 1/2), 4.04 eV for Sr on Bi (4+, spin 1/2), 3.28 eV for Sr on Sb (3+), 3.37 eV for Sr on Bi (3+), 1.15 eV for Bi on Sr (+), 2.62 eV for Mg on Bi (2+, spin 1/2), 1.35 eV for interstitial Sb (+), 1.35 eV for interstitial Bi (+), 1.50 eV for Sb on Mg (+), 3.21 eV for Mg on Sb (2+, spin 1/2), 1.85 eV for Sb on Sr (+), 3.72 eV for Sr on Sb (2+, spin 1/2), 3.74 eV for Sr on Bi (2+, spin 1/2), 1.95 eV for the Bi vacancy (+), 2.17 eV for the Sb vacancy (+), 3.42 eV for Mg on Bi (+, spin 1), 3.50 eV for Mg on Sb (+, spin 1), 4.38 eV for Sr on Bi (+, spin 1) and 4.52 eV for Sr on Sb (+, spin 1). Where a defect costs more at a greater charge, by these energies it never takes that charge with the Fermi level in the gap. For a lower form of Mg on Sb (3+) there is only a rough estimate from PBEsol, by which it would pin the Fermi level later. Interstitial Mg (2+) has 1 Sb at 2.87 Å, 3 Bi at 3.00 to 3.07 Å, 1 Mg at 3.31 Å and 1 Sr at 3.37 Å, and one Sr atom has moved 0.7 Å away from it.", "n-type limit: −0.28 eV, counted from the conduction-band bottom into the gap, and so inside the band. Only with the Fermi level there would the Mg vacancy (2−) cost nothing. By HSE06's edges that is too near the edge to tell whether n-type doping is hindered. This is in the growth that favours n-type doping most, with chemical potentials, counted from the elements at 0 K, of −0.96 eV for Sr, 0.00 eV for Mg, −1.46 eV for Bi and −1.85 eV for Sb, in equilibrium with elemental Mg, solid Sr₂MgBi₂ from OQMD and solid SrMg₂Sb₂ from the Materials Project.", "In that growth, with the Fermi level at the conduction-band bottom, the formation energies, in the order in which the acceptors would pin it, are 0.56 eV for the Mg vacancy (2−), 0.93 eV for the Sr vacancy (2−), 2.83 eV for Mg on Bi (3−), 2.05 eV for Mg on Bi (2−, spin 1/2), 3.13 eV for Mg on Sb (3−), 3.33 eV for the Bi vacancy (3−), 3.41 eV for Sb on Sr (3−), 5.73 eV for Sb on Sr (5−), 5.88 eV for Bi on Sr (5−), 2.35 eV for the Bi vacancy (2−, spin 1/2), 2.44 eV for Mg on Sb (2−, spin 1/2), 3.71 eV for interstitial Sb (3−), 3.73 eV for Bi on Sr (3−), 5.05 eV for Bi on Sr (4−, spin 1/2), 2.92 eV for interstitial Sb (2−, spin 1/2), 3.58 eV for Sb on Sr (2−, spin 1/2), 1.89 eV for Mg on Bi (−, spin 1), 5.67 eV for Sr on Sb (3−), 3.87 eV for Bi on Sr (2−, spin 1/2), 2.03 eV for Mg on Sb (−, spin 1), 2.06 eV for the Bi vacancy (−, spin 1), 2.08 eV for interstitial Sb (−), 2.14 eV for interstitial Bi (−), 4.56 eV for Sr on Bi (2−, spin 1/2), 2.43 eV for the Sb vacancy (−), 3.56 eV for Bi on Sr (−), 3.83 eV for Sr on Sb (−, spin 1), 3.87 eV for Sr on Bi (−) and 4.02 eV for Sb on Sr (−). Where a defect costs more at a greater charge, by these energies it never takes that charge with the Fermi level in the gap. For Sb on Sr (4−) there is only a rough estimate from PBEsol, by which it would pin the Fermi level later. Around the Mg vacancy (2−), its 2 nearest Bi (at first 2.89 Å away) move about 0.05 Å inwards, its 2 nearest Sb (at first 2.95 to 3.04 Å away) move about 0.2 Å outwards, and its 2 nearest Sr (at first 3.48 Å away) move about 0.3 Å inwards.", "Sb on Sr (3+), Sb on Sr (2+), Bi on Sr (3+), Bi on Sr (2+), Bi on Mg (3+), Bi on Mg (2+), Sr on Bi (5+), Mg on Bi (5+) and Mg on Bi (4+) are left out, since each doesn't hold that charge here, and takes electrons from the valence band or from distant atoms. The Sb vacancy (3−), the Sb vacancy (2−), interstitial Bi (3−), interstitial Bi (2−), Sr on Sb (2−) and Sr on Bi (3−) are left out, since each doesn't hold that charge here, and gives electrons to the conduction band or to distant atoms. Whether a defect holds a charge was tested only in PBEsol or r²SCAN, so a state that is left out might be held with the Fermi level between r²SCAN's band edge and HSE06's. The p-type limit lies beyond r²SCAN's own band edge, so such a state could pin the Fermi level sooner. A hole or an electron in a wide orbital that is made of a band's own states is taken to move with that band's edge from r²SCAN to HSE06. The formation energies above include that change, which is 0.31 eV for the Bi vacancy (3+), 0.15 eV for Sr on Bi (4+, spin 1/2), 0.09 eV for the Bi vacancy (3−), 0.17 eV for Sr on Sb (3−) and 0.09 eV for Sr on Bi (2−, spin 1/2)."]}, "run_times": {"this_property": ["Our DFT code, r²SCAN single point, 2 runs (10 atoms): 14 s (36 k-points) and 28 s (144 k-points) on 4 vCPUs (AMD EPYC).", "Our DFT code, r²SCAN single point with band energies, 2 runs (10 atoms, 36 k-points): 17 s (bands at 17 k-points) and 34 s (bands at 62 k-points) on 4 vCPUs (AMD EPYC).", "Our DFT code, HSE06 single point with band energies (10 atoms, 48 k-points, bands at 1 k-point): 2.0 min on 16 vCPUs (AMD EPYC).", "Our DFT code, r²SCAN single point with band energies (10 atoms, 48 k-points, bands at 4 k-points): 8 s on 4 vCPUs (AMD EPYC).", "Our DFT code, r²SCAN DFPT Γ-point phonons, permittivity and Born charges with their ground state (10 atoms, 80 k-points, 270-point k-mesh for the density and further k-points of its own for the field's response): 1.7 min on 16 vCPUs (AMD EPYC).", "pydefect, finite-size charge corrections, 273 runs: 2 to 4 s each on 4 vCPUs, summing to 9.8 min.", "Its runs, timed or not, include those on the perfect crystal, and any on an element, but not those behind its hull of competing phases."]}}